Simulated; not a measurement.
{"formula": "MgMn2Au8", "space_group": "C2/m", "property": "altermagnetism and spin splitting", "method": {"name": "r²SCAN", "program": "dft", "known_error": "Its classing of a given order agreed with a second analysis for all 137 antiferromagnets in our tests, so it is as sure as the calculated order and structure."}, "notes": ["In the calculated order, spins are opposed in all of the Mn–Mn pairs at 3.03 Å and in none at 4.09 Å. The real crystal's pattern can be another.", "The values leave out spin–orbit coupling.", "The remaining notes are on the crystal's structure and ground state.", "r²SCAN can give a metal moments that are too large, or that the real one lacks, and can choose the wrong order."], "caution": "The crystal's structure or ground state is in some doubt; see the notes after the results.", "structure": {"cell": {"a": 14.651, "b": 4.089, "c": 6.555, "beta": 107.27}, "sites": [["Mg", "2a", 0, 0, 0], ["Mn", "4i", 0.2764, 0, 0.3563], ["Au", "4i", 0.0997, 0, 0.451], ["Au", "4i", 0.1804, 0, 0.9109], ["Au", "4i", 0.3591, 0, 0.8091], ["Au", "4i", 0.4558, 0, 0.272]], "relaxed_in": "r²SCAN", "starting_structure": "a calculated one from the Alexandria database"}, "values": {"is_altermagnet": false, "largest_spin_moment_within_a_sphere_μB": 4.26}, "ground_state": {"method": "r²SCAN", "program": "dft", "energy_above_hull_meV_per_atom": 20, "magnetic_order": "antiferromagnetic"}, "notes_on_the_results": {"notes": ["It isn't an altermagnet, since an inversion takes one spin's atoms to the other's, which makes the two spins' bands the same at every k-point. None of the orders that were searched is one.", "The remaining notes are on the crystal's structure and ground state.", "Against the structure on which the magnetic orders were first compared, the lowest one's relaxation strains the crystal by up to 1.1% and shifts atoms by up to 0.05 Å."]}}